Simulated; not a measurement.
{"formula": "La3Ni6P5", "space_group": "Pmmn", "property": "relaxed structure and formation energy", "method": {"name": "r²SCAN", "program": "dft", "known_error": "On compounds other than oxides and halides in our tests, it missed measured formation enthalpies by 0.06 eV per atom and volumes by 1.6% on average. Its competing phases and elements may have used any of our builds. Put on one zero, their energies agreed within 0.13 meV per atom in nine of ten, but about one magnetic run in fifty ended in another state."}, "notes": ["A learned potential took the relaxation's first steps, and DFT finished it. No distortion of lower symmetry was looked for, except any that an order of spins or orbitals brings, so the crystal may be unstable against one.", "The hull is built from a list of measured and predicted phases of these elements, in the same method. Most of those were relaxed by a learned potential and then loosely by DFT, which in a few left the potential's cell as it was.", "In our tests the cohesive energies of 22 transition metals missed by 0.4 eV per atom on average, and a compound carries its elements' errors in proportion.", "The states at the Fermi level are averaged over about 0.1 eV.", "A label such as La1 counts that element's sites, in the structure's order.", "The formation energy is relative to double hcp La, ferromagnetic fcc Ni and black P (measured enthalpies usually start from red P or else from white P, which lies higher).", "Our list of phases has no other structure of this formula, so none was compared."], "structure": {"origin_choice": 2, "cell": {"a": 3.889, "b": 11.83, "c": 9.712}, "sites": [["La", "2a", 0.25, 0.25, 0.25], ["La", "4e", 0.25, 0.5932, 0.2438], ["Ni", "2b", 0.25, 0.75, -0.0008], ["Ni", "2b", 0.25, 0.75, 0.5148], ["Ni", "4e", 0.25, 0.0765, 0.4918], ["Ni", "4e", 0.25, 0.5649, 0.8879], ["P", "2a", 0.25, 0.25, 0.5998], ["P", "4e", 0.25, 0.1106, 0.9987], ["P", "4e", 0.25, 0.5777, 0.636]], "relaxed_in": "r²SCAN", "before_relaxation": {"source": "a calculated one from the Alexandria database", "space_group": "Pmmn", "origin_choice": 2, "cell": {"a": 3.891, "b": 11.844, "c": 9.757}, "sites": [["La", "2a", 0.25, 0.25, 0.2491], ["La", "4e", 0.25, 0.593, 0.2445], ["Ni", "2b", 0.25, 0.75, 0.0007], ["Ni", "2b", 0.25, 0.75, 0.5143], ["Ni", "4e", 0.25, 0.0778, 0.4922], ["Ni", "4e", 0.25, 0.5645, 0.8874], ["P", "2a", 0.25, 0.25, 0.6039], ["P", "4e", 0.25, 0.1131, 0.9957], ["P", "4e", 0.25, 0.5775, 0.6385]]}}, "values": {"formation_energy_eV_per_atom": -1.003, "energy_above_hull_meV_per_atom": 87, "cohesive_energy_eV_per_atom": 5.05, "band_gap_eV": 0.0, "states_at_fermi_level_per_eV_per_atom": 0.67, "unenhanced_sommerfeld_coefficient_mJ_per_K2_per_mol_of_atoms": 1.57, "density_g_per_cm3": 6.87, "volume_Å3_per_atom": 15.96, "magnetic_order": "none", "dimensions_of_bonding": 3, "is_polar": false, "nearest_neighbours_Å": {"Ni–P": 2.24, "Ni–Ni": 2.44, "La–P": 2.95, "La–Ni": 2.99}, "neighbours": {"La1": "6 P (2 at 2.95 and 4 at 3.03 Å), 10 Ni at 3.00 to 3.22 Å and 2 La at 3.89 Å [LaP₆ trigonal prism; 1 more P at 3.40 Å]", "La2": "8 Ni at 2.99 to 3.47 Å, 7 P at 3.04 to 3.39 Å and 3 La (1 at 3.71 and 2 at 3.89 Å) [1 more P at 3.81 Å]", "Ni1": "2 Ni at 2.44 Å, 4 P at 2.55 Å and 4 La (2 at 3.01 and 2 at 3.10 Å)", "Ni2 and Ni3": "4 P at 2.24 to 2.35 Å, 4 Ni at 2.66 to 2.83 Å and 4 La at 3.00 to 3.23 Å [NiP₄ tetrahedron, angles 104 to 120°]", "Ni4": "4 P (2 at 2.30, 1 at 2.34 and 1 at 2.45 Å), 1 Ni at 2.44 Å and 4 La (2 at 2.99 and 2 at 3.22 Å)", "P1": "4 Ni (2 at 2.24 and 2 at 2.30 Å) and 4 La at 3.09 Å", "P2": "5 Ni (2 at 2.30, 1 at 2.34 and 2 at 2.55 Å) and 4 La (1 at 2.95, 2 at 3.06 and 1 at 3.39 Å)", "P3": "5 Ni at 2.30 to 2.45 Å and 4 La (2 at 3.03 and 2 at 3.04 Å)"}, "lowest_mixture_of_other_formulas": [{"formula": "LaNi5P3", "space_group": "Cmcm", "share_of_atoms": 0.643, "formation_energy_eV_per_atom": -0.864, "structure_is_from": "the Materials Project"}, {"formula": "LaNiP", "space_group": "P6_3/mmc", "share_of_atoms": 0.214, "formation_energy_eV_per_atom": -1.277}, {"formula": "LaP", "space_group": "Fm-3m", "share_of_atoms": 0.143, "formation_energy_eV_per_atom": -1.823, "structure_is_from": "the Materials Project"}], "energy_above_that_mixture_meV_per_atom": 87}, "notes_on_the_results": {"notes": ["Through its 6 P, La1 shares faces with 2 La, edges with 2 La and 10 Ni, and corners with 8 La (La–P–La 132 to 136°) and 10 Ni. Through its 7 P, La2 shares faces with 3 La and 3 Ni, edges with 3 La and 5 Ni, and corners with 6 La and 14 Ni. Through its 4 P, each Ni shares faces with 0 to 3 La, edges with 2 to 4 La and 3 to 4 Ni, and corners with 3 to 8 La and 6 to 10 Ni (Ni–P–Ni 112 to 143°).", "No lower state came from starting with parallel or opposed spins."]}, "run_times": {"relaxation_and_ground_state": ["The learned potential PET-OMat, first guess at the structure, which DFT may not use (28 atoms): 7 s on 4 vCPUs (AMD EPYC).", "r²SCAN single point (28 atoms, 20 k-points, spin-polarised): 71 s on 4 vCPUs (Intel Xeon).", "r²SCAN single point, 12 runs: from 11 s (28 atoms, 84 k-points, light settings) to 1.8 min (56 atoms, 48 k-points, spin-polarised, light settings) on 16 vCPUs (Intel Xeon), summing to 9.1 min.", "r²SCAN relaxation (28 atoms, 80 k-points, 6 steps): 43 s on 16 vCPUs (Intel Xeon).", "r²SCAN single point with band energies (28 atoms, 108 k-points, bands at 117 k-points): 55 s on 16 vCPUs (Intel Xeon).", "Together these used 3.0 vCPU-hours."]}}